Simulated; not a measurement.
{"formula": "CoPS3", "space_group": "C2/m", "property": "relaxed structure and ground state", "method": {"name": "PBE", "program": "dft", "in_general": "The crystal is relaxed with density functional theory in a plane-wave PAW code, using PBE, a GGA functional, with spin. DFT starts from a learned potential's guess (PET-MAD or PET-OMat) where that lies near the starting structure, and from the starting structure too where the guess goes far. A few collinear magnetic orders are tried wherever a moment survives, and the relaxation keeps the starting symmetry unless such an order lowers it. All this is at 0 K, for perfectly ordered crystals, without zero-point energy, spin–orbit coupling, a Hubbard U or long-range dispersion forces.", "caveats": ["The ground state's runs didn't search the filling of the open d or f shell, so a state of lower energy, perhaps with a gap, may have been missed."]}, "structure": {"cell": {"a": 5.784, "b": 10.01, "c": 7.501, "beta": 106.64}, "sites": [["Co", "4g", 0, 0.1666, 0], ["P", "4i", 0.4433, 0, 0.8479], ["S", "4i", 0.2166, 0, 0.1977], ["S", "8j", 0.2479, 0.1783, 0.8023]], "relaxed_in": "PBE", "starting_structure": "a calculated one from the Materials Project", "before_relaxation": {"space_group": "C2/m", "cell": {"a": 5.77, "b": 9.993, "c": 6.86, "beta": 106.34}, "sites": [["Co", "4g", 0, 0.1667, 0], ["P", "4i", 0.4443, 0, 0.8357], ["S", "4i", 0.2189, 0, 0.2182], ["S", "8j", 0.25, 0.1773, 0.7826]]}}, "values": {"volume_Å3_per_atom": 20.81, "density_g_per_cm3": 2.97, "formation_energy_eV_per_atom": -0.241, "band_gap_eV": 0.0, "magnetic_order": "antiferromagnetic", "net_spin_moment_μB_per_formula_unit": 0.0, "largest_atomic_spin_moment_μB": 0.79}, "notes_on_the_results": {"notes": ["Relaxed CoPS₃: space group C2/m, 10 atoms in the primitive cell, 20.81 Å³ per atom, 2.97 g/cm³", "Neighbours: Co has 6 S at 2.34 Å [CoS₆ octahedron, angles 87 to 97°]. P has 3 S at 2.09 Å and 1 P at 2.19 Å. S1 has 1 P at 2.09 Å and 2 Co at 2.34 Å. S2 has 1 P at 2.09 Å and 2 Co at 2.34 Å. The shortest Co–Co distance is 3.34 Å.", "The strongest bonds, judged by their lengths, form layers, and the shortest contact between those is S–S at 4.62 Å.", "Formation energy: −0.241 eV per atom, from ferromagnetic hcp Co (space group P6_3/mmc), black P (space group Cmce; measured enthalpies usually start from red P or else from white P, which lies higher) and orthorhombic S₈ (space group Fddd).", "Magnetism: antiferromagnetic, with no net moment. Spins are opposed in 2/3 of the Co–Co pairs at 3.34 Å. The spins form (110) layers 1.6 to 3.2 Å apart, two up and two down. The moments within atomic spheres, whose radii are about 0.4 of each atom's shortest bond and so grow with it, are Co ±0.79 μB.", "This is the lowest state found from 23 collinear starts. On the structure relaxed from parallel spins, rougher runs with fewer k-points give the states these energies in meV per Co, by the share of Co–Co pairs that are opposed: this order (2/3 at 3.33 Å, half at 7.37 Å and none at 7.46 Å), −27; 2/3 at 3.33 Å, half at 7.37 Å and all at 7.46 Å, −27; 2/3 at 3.33 Å, none at 7.37 Å and all at 7.46 Å, −25; 2/3 at 3.33 Å, all at 7.37 Å and none at 7.46 Å, −25; parallel, 0; all at 3.33 Å, all at 7.37 Å and none at 7.46 Å (0.4 μB on Co), +29. With each relaxed and with the full k-points, this state lies 26 meV per Co below parallel spins. The list leaves out further states, from +0.6 up.", "Band gap (PBE): none, as the valence and conduction bands overlap, by at least 0.07 eV. The density of states at the Fermi level, averaged over about 0.1 eV, is 0.19 per eV per atom."]}, "run_times": {"this_calculation": ["The learned potential PET-OMat, first guess at the structure, which DFT may not use (10 atoms): 9 s on 4 vCPUs (AMD EPYC).", "PBE single point, 15 runs (10 atoms): from 16 s (48 k-points, spin-polarised) to 51 s (180 k-points, spin-polarised, light settings) on 4 vCPUs (Intel Xeon), summing to 7.8 min.", "PBE single point, 17 runs (20 atoms, spin-polarised, light settings): from 5 s (80 k-points) to 14 s (90 k-points) on 16 vCPUs, summing to 2.5 min.", "PBE relaxation, 15 runs: from 11 s (10 atoms, 192 k-points, spin-polarised, 2 steps) to 1.8 min (20 atoms, 105 k-points, spin-polarised, 12 steps) on 16 vCPUs, summing to 11 min.", "PBE single point with band energies, 3 runs (20 atoms, 288 k-points, spin-polarised): from 47 s (bands at 15 k-points) to 92 s (bands at 319 k-points) on 16 vCPUs, summing to 3.6 min.", "Together these used 5.2 vCPU-hours."]}}